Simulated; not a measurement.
{"formula": "SbOF", "space_group": "Pnma", "property": "Mössbauer parameters", "of": {"nucleus": "121Sb"}, "method": {"name": "r²SCAN+rVV10", "program": "dft", "known_error": "In our tests its isomer shifts missed 16 measured ones by 0.5 mm/s on average, and its quadrupole couplings missed 83 measured ones of various elements, three of them Sb's, by 10% in the median."}, "notes": ["The parameters are for atoms at rest. Velocities are for the γ ray of 37.13 keV. The coupling is eQVzz, for the ground level's tabulated quadrupole moment Q of −543 mb (Stone, IAEA, INDC(NDS)-0833, 2021).", "The isomer shift is against InSb, from the density at the nucleus by a straight line that is fitted to the measured shifts of 16 sites. In our tests that line put InSb itself at +0.47 mm/s, and not at zero. How well it ranks similar crystals hasn't been tested.", "Spin–orbit coupling is left out, which can move the gradients at and beside Sb. In our tests it moved some heavy elements' by next to nothing, and Bi's in Bi₂Se₃ by over half.", "The remaining notes are on the crystal's structure and ground state.", "A crystal with this formula and space group has been made, but this one began from another, predicted structure, and needn't have the same arrangement of atoms.", "The gap in r²SCAN+rVV10 is typically 20 to 30% too narrow, by our tests."], "structure": {"cell": {"a": 12.062, "b": 3.518, "c": 4.068}, "sites": [["Sb", "4c", 0.1474, 0.25, 0.2116], ["O", "4c", 0.251, 0.25, 0.595], ["F", "4c", 0.4125, 0.25, 1.0154]], "relaxed_in": "r²SCAN+rVV10", "starting_structure": "a calculated one from the Materials Project"}, "values": {"sites": {"Sb": {"isomer_shift_mm_per_s": -6.58, "quadrupole_coupling_mm_per_s": 17.41, "Vzz_1e21_V_per_m2": -39.7, "asymmetry": 0.3, "Vzz_axis": "at 13° to its shortest bond (to O)"}}}, "ground_state": {"method": "r²SCAN+rVV10", "program": "dft", "energy_above_hull_meV_per_atom": 57, "magnetic_order": "none"}, "notes_on_the_results": {"notes": ["By Löwdin's projections, Sb's valence shell holds 1.77 s and 1.73 p electrons, of which the p orbital along the axis of Vzz holds 0.76 electrons, and the two across it 0.48 each on average. These counts move charge from anions to cations, so they compare only between sites with like neighbours, and to about 0.03 electron. In our tests such counts followed large changes of a gradient, but not always those of about 10%. In a few test crystals an s electron was worth about −19 mm/s of shift, and a p electron +1.", "The remaining notes are on the crystal's structure and ground state.", "The crystal lies 57 meV per atom above another structure of this formula, a measured one (COD 1528321) in space group Pnma too, whose strongest bonds, judged by their lengths, form chains."]}, "run_times": {"this_property": ["r²SCAN+rVV10 single point with electric field gradients (12 atoms, 224 k-points): 17 s on 4 vCPUs (AMD EPYC).", "r²SCAN+rVV10 single point (12 atoms, 224 k-points): 19 s on 4 vCPUs (AMD EPYC).", "Together these used 2.4 vCPU-minutes."]}}